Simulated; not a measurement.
{"formula": "NbW3Be8", "space_group": "P3m1", "property": "orbital make-up of the electronic states", "method": {"name": "r²SCAN, with Löwdin's projections of the states", "program": "our DFT code", "known_error": "In our tests on 61 crystals, our DFT code and VASP agreed within 0.05 eV on a centre and 1 point on a share nine times in ten, but another choice of orbitals often changes a share by 10 to 60% of itself, and typically moves a centre by 0.1 eV, or by 0.3 for an early metal's d and 0.7 for a metal's p."}, "notes": ["Our DFT code projects the states on free atoms' orbitals, made orthogonal by Löwdin's method, and our own script averages over energy, so counts and shares are approximate.", "A shell's centre is the mean energy of the middle 80% of its filled states, over all its element's atoms, and its marks are the means around their 10% and 90% points. Its count includes its share of the bonds, so a formally empty shell has one too.", "Energies are from the Fermi level, and states are counted down to −17 eV. A shell may have gaps between its marks, so its centre is a mean and needn't be a level. Weight in a distant band can pull a mark far out, and the centre too.", "Densities of states are of both spins, and are converged to about 5%, except beside narrow peaks and in dips. Those at the Fermi level are averaged over about 0.1 eV, so beside a steep edge they take in its tail.", "These states are calculated without spin–orbit coupling, which would split W 5d."], "caution": "Some of these results are doubtful; see the notes after them.", "structure": {"cell": {"a": 4.487, "c": 7.356}, "sites": [["Nb", "1a", 0, 0, 0], ["W", "1a", 0, 0, 0.375], ["W", "1b", "1/3", "2/3", 0.4986], ["W", "1b", "1/3", "2/3", 0.866], ["Be", "1c", "2/3", "1/3", 0.4344], ["Be", "1c", "2/3", "1/3", 0.9329], ["Be", "3d", 0.4959, 0.5041, 0.1877], ["Be", "3d", 0.8366, 0.1634, 0.683]], "relaxed_in": "r²SCAN", "starting_structure": "a calculated one, made by putting other elements into a structure from the Materials Project or the Crystallography Open Database and relaxing it with the learned potential PET-OMat"}, "values": {"filled_shells": {"Nb 4d": {"electrons_per_atom": 4.1, "centre_eV": -2.13, "lower_mark_eV": -5.1, "upper_mark_eV": -0.6}, "W 5d": {"electrons_per_atom": 4.8, "centre_eV": -2.35, "lower_mark_eV": -5.0, "upper_mark_eV": -0.8}}, "states_at_the_fermi_level_per_eV_per_atom": 0.27, "mean_states_per_eV_per_atom_in_ranges_from_the_fermi_level": {"−1.5 to 0 eV": 0.52, "−0.3 to 0 eV": 0.22, "0 to 0.3 eV": 0.34, "0 to 1.5 eV": 0.21}, "shares_at_the_fermi_level_percent": {"W 5d": 39, "Nb 4d": 16, "the rest": 45}, "states_at_the_fermi_level_per_eV_per_atom_of_its_element": {"Nb 4d": 0.5, "W 5d": 0.42}}, "ground_state": {"method": "r²SCAN", "program": "our DFT code", "energy_above_hull_meV_per_atom": 6, "magnetic_order": "none"}, "notes_on_the_results": {"notes": ["Within 1.5 eV of the Fermi level the density of states, per eV and atom and averaged over about 0.1 eV, is highest (0.81) at −1.20 eV. Within 1.5 eV of the Fermi level it is lowest (0.11) at +0.45 eV.", "The rest of the states lies in shells that aren't named, such as most elements' outer s, or in no orbital, as between the atoms. At the Fermi level it is so large that the named shells are a poor description. Most metals' empty p shells aren't projected on, so their neighbours' counts and shares take in part of that weight."]}, "run_times": {"this_property": ["Our DFT code, r²SCAN single point with density of states (12 atoms, 405 k-points, 2,601-point k-mesh for the density of states): 28 s on 16 vCPUs (Intel Xeon)."]}}